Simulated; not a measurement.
{"formula": "KTl2UCl8", "space_group": "P2/m", "property": "refractive index and optical absorption", "method": {"name": "r²SCAN+rVV10 by independent particles, moved to HSE06's gap, without excitons, local fields, phonons or spin–orbit coupling", "program": "dft", "known_error": "We have no test on magnets, and in our tests on 54 other crystals with direct gaps over 1.2 eV, it missed the refractive index measured below the gap by 3% on average."}, "notes": ["In a magnet one shift for all transitions is crude, and those within an ion's own shell, which colour many such crystals, are missing. With Tl and uranium, spin–orbit coupling could lower the edge by anything from almost nothing to about 1.2 eV, and no value from this spectrum is corrected for that. If p, d or f levels of Tl and uranium form a band edge, spin–orbit coupling mixes them, which can brighten a weak or forbidden transition, though not one that parity forbids, and can shrink the spread between polarisations. r²SCAN+rVV10 misplaces the f levels of uranium, so the transitions from or to them are unreliable.", "Spin–orbit coupling, which is left out, splits a partly filled f shell, and may change the gap and this spectrum markedly.", "The onsets share the error of HSE06's gap. We have no test on such magnets, and in our tests on four magnetic dioxides of actinides HSE06 missed the measured gap by 0.3 eV on average.", "Coordinates of k are in the reciprocal axes of the conventional cell.", "The remaining notes are on the crystal's structure and ground state.", "A partly filled 5f shell has several states in r²SCAN, and a calculation can end in one that is up to 0.1 eV per atom above the lowest, with another gap and another ranking of the magnetic orders. In our tests against measurement, r²SCAN bound uranium's fluorides and chlorides too strongly, by 0.06 to 0.24 eV per atom, and most at its highest valences.", "The ground state's moments on uranium are the spins alone, without the orbital moments that spin–orbit coupling brings. The real moments on uranium, and their order, may be quite different, or they may vanish.", "r²SCAN puts the filled 5f levels of uranium too high and the empty ones too low, so the real gap may be much wider than r²SCAN's, as it was by 1.5 to 2 eV in our tests of three dioxides.", "r²SCAN+rVV10 can choose the wrong magnetic order, or give one to a crystal that really has none."], "caution": "The crystal's structure or ground state is in some doubt; see the notes after the results.", "structure": {"cell": {"a": 5.828, "b": 9.322, "c": 7.517, "beta": 106.31}, "sites": [["K", "1a", 0, 0, 0], ["Tl", "2l", 0.5, 0.2286, 0.5], ["U", "1b", 0, 0.5, 0], ["Cl", "2m", 0.5235, 0, 0.2477], ["Cl", "2n", 0.4236, 0.5, 0.199], ["Cl", "4o", 0.067, 0.3017, 0.7856]], "relaxed_in": "r²SCAN+rVV10", "starting_structure": "a calculated one from the Alexandria database"}, "values": {"refractive_index_at_long_wavelengths": 1.91, "electronic_permittivity": 3.66, "refractive_index_at_589_nm": 2.09, "refractive_index_at_589_nm_by_polarisation": {"at 9° from a": 1.9, "along b": 2.02, "nearly perpendicular to the ab plane": 2.33}, "birefringence_at_long_wavelengths": 0.123, "birefringence_at_589_nm": 0.429, "abbe_number": null, "onset_of_direct_absorption_at_1_per_μm_eV": 1.97, "onset_above_band_gap_eV": 0.05, "onset_of_direct_absorption_at_10_per_μm_eV": 3.86, "direct_absorption_at_589_nm_per_μm": 4.3, "efficiency_of_an_ideal_solar_cell_0.5_μm_thick_by_direct_absorption_percent": 22.4}, "ground_state": {"method": "r²SCAN+rVV10", "program": "dft", "energy_above_hull_meV_per_atom": 65, "magnetic_order": "ferromagnetic", "kind_of_order_is_decided_in_this_method": false}, "notes_on_the_results": {"notes": ["Every transition is moved up by 0.79 eV, which makes the least direct gap 1.96 eV, as in HSE06. The band gap in HSE06 is 1.92 eV, and without a phonon or the flip of a spin nothing is absorbed between the two.", "The transition across r²SCAN+rVV10's least direct gap, at the zone-boundary point k = (0.5, 0.5, −0.5), is weak: its Kane energy 2|p|²/m is 0.07 eV, as a mean over polarisations. No transition at that point up to 3.0 eV higher has a mean Kane energy of 1 eV.", "Some polarisation reaches 1 per μm at 1.96 eV, and at 2.04 eV all of them do, a spread of 0.08 eV. The first polarisation lies at 40° from a and the last at 35° from a, 75° apart.", "Up to 9 eV, the mean ε₂, smoothed by 0.1 eV, has 5 peaks, of which the lowest in energy and the most prominent are 1.2 at 2.3 eV, 2.2 at 4.0 eV, 3.0 at 5.9 eV and 4.7 at 7.7 eV.", "Light of 589 nm lies above the direct gap, so the index there is the real part of a complex one, which we haven't tested and which can change fast with the wavelength. The mean index doesn't rise from 656 nm to 486, where it is 2.10 and 1.85, so it has no Abbe number.", "Sunlight (AM1.5G) offers 16.4 mA/cm² above the band gap of 1.92 eV, of which a film 500 nm thick on a mirror, with no reflection at its front, absorbs 15.0. With only the radiative loss of a perfect absorber with that gap, a film's efficiency would be 22.4%.", "The remaining notes are on the crystal's structure and ground state.", "The crystal's relaxation moved far from the starting structure.", "The crystal's strongest bonds, judged by their lengths, formed layers before its relaxation, and now form a three-dimensional network.", "The magnetic order is undecided, since the lowest states are too close to rank with confidence.", "The gap depends on the order: in r²SCAN+rVV10 and on the same k-points, another state, with opposed spins and no net moment, has a gap that is 0.05 eV wider."]}, "run_times": {"this_property": ["HSE06 single point with band energies, 2 runs (12 atoms, 24 k-points, bands at 5 k-points, spin-polarised): 4.2 to 5.3 min each on 16 vCPUs (Intel Xeon).", "PBEsol+U single point, 2 runs (12 atoms, 6 k-points, spin-polarised): 19 to 25 s each on 4 vCPUs (Intel Xeon).", "PBEsol+U search for the lowest filling of the orbitals (12 atoms, 6 k-points, spin-polarised, light settings): 2.5 min on 4 vCPUs (Intel Xeon).", "r²SCAN+rVV10 single point with independent-particle optics, 2 runs (12 atoms, 96 k-points, spin-polarised): 75 s (1 k-point for the optics, 32 empty bands) and 12 min (80 empty bands, k·p interpolation between the k-points) on 16 vCPUs (Intel Xeon).", "Together these used 6.4 vCPU-hours."]}}